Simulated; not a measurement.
{"formula": "HfMnIr2", "space_group": "Pmmm", "property": "magnetic ground state among collinear orders", "method": {"name": "r²SCAN", "program": "dft", "known_error": "On metals of V to Ni other than oxides and halides in our tests, it told rightly whether a magnet has a net moment or is an antiferromagnet in 82 of 96, made strong magnets' net moments 14% too large on average, and gave moments to 13 of 22 that have no magnetic order. Its competing phases and elements may have used any of our builds. Put on one zero, their energies agreed within 0.13 meV per atom in nine of ten, but about one magnetic run in fifty ended in another state."}, "notes": ["The moments are spins alone, and a site's is that within a sphere whose radius is about 0.4 of its atom's shortest bond.", "The values with spin–orbit coupling rest on a further run, with no atom moved and the spins started along c. All the others leave it out.", "Plain r²SCAN's moments in the antiferromagnetic metals that we tested were about right where the measured ones are large, but 1 to 2 μB too high where those are about 2 μB or less. Plain r²SCAN also gives moments, small or large, to many metals that have no magnetic order."], "caution": "Some of these results are doubtful; see the notes after them.", "structure": {"cell": {"a": 3.067, "b": 3.457, "c": 5.938}, "sites": [["Hf", "1a", 0, 0, 0], ["Mn", "1c", 0, 0, 0.5], ["Ir", "2t", 0.5, 0.5, 0.2605]], "relaxed_in": "r²SCAN", "starting_structure": "a calculated one from the Alexandria database"}, "values": {"magnetic_order": "antiferromagnetic", "kind_of_order_is_decided_in_this_method": true, "net_moment_μB_per_formula_unit": 0.0, "site_moments_μB": {"Mn": [3.98, -3.98]}, "with_spin_orbit": {"sizes_of_spin_moments_μB": {"Mn": 3.98}}, "without_it_on_the_same_k_points": {"sizes_of_spin_moments_μB": {"Mn": 3.99}}, "list_of_orders": [{"order": "spins opposed in none of the Mn–Mn pairs at 3.23 Å and all at 6.10 Å", "energy_meV_per_magnetic_atom": -7.6}, {"order": "spins opposed in none of the Mn–Mn pairs at 3.23 Å and half at 6.10 Å", "energy_meV_per_magnetic_atom": -4.2}, {"order": "parallel spins", "energy_meV_per_magnetic_atom": 0}, {"order": "spins opposed in 1/4 of the Mn–Mn pairs at 3.23 Å and all at 6.10 Å", "energy_meV_per_magnetic_atom": 63}, {"order": "the ground state's order (spins opposed in half of the Mn–Mn pairs at 3.23 Å and all at 6.10 Å)", "energy_meV_per_magnetic_atom": 78}, {"order": "spins opposed in all of the Mn–Mn pairs at 3.23 Å and all at 6.10 Å", "energy_meV_per_magnetic_atom": 130}]}, "ground_state": {"method": "r²SCAN", "program": "dft", "energy_above_hull_meV_per_atom": 45}, "notes_on_the_results": {"notes": ["By their coarse meshes of k-points, the list's energies can be several meV off.", "The crystal's relaxation began in space group P4/mmm with 4 atoms in the primitive cell, and didn't keep that symmetry.", "The crystal lies 45 meV per atom above another structure of this formula, one from OQMD in space group P4/mmm.", "Spins are opposed in all of the Mn–Mn pairs at 3.07 Å and in none at 3.46 Å. The spins form alternating (101) layers, 2.7 Å apart.", "This is the lowest state found from nine collinear starts. The list's distances and energies, per Mn, are from rougher runs with fewer k-points, on the structure relaxed from parallel spins. With the two compared states relaxed and with the full k-points, this state lies 21 meV per Mn below parallel spins. The order that is lowest in the list ends 11.6 meV per Mn above this one. The list leaves out further states, from +89 up.", "This order ends lower than in the list, after a relaxation that strains the crystal by up to 6.8%."]}}